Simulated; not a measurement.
{"formula": "K3BiO4", "space_group": "P-1", "property": "electric field gradients and quadrupole couplings", "method": {"name": "r²SCAN", "program": "dft", "known_error": "In our tests on 74 crystals, 83 quadrupole couplings of various elements lay typically 10% from the measured ones, and within 25% four times in five, though small ones can be far off."}, "notes": ["The gradients are for atoms at rest. Vzz is the tensor's principal value of largest size. A coupling is the size of eQVzz/h, for the isotope's tabulated quadrupole moment Q (Stone, IAEA, INDC(NDS)-0833, 2021, and for Bi arXiv:2503.19488). A site's number counts its element's sites in the structure's order. The gradients are calculated with harder PAW data than usual, which can change the gradients at elements other than Bi by about a tenth.", "Spin–orbit coupling is left out, which can move the gradients at and beside Bi. In our tests it moved some heavy elements' by next to nothing, and Bi's in Bi₂Se₃ by over half.", "The remaining notes are on the crystal's structure and ground state.", "The gap in r²SCAN is typically 20 to 30% too narrow, by our tests."], "caution": "Some of these results are doubtful; see the notes after them.", "structure": {"cell": {"a": 6.45, "b": 6.606, "c": 7.671, "alpha": 101.11, "beta": 97.25, "gamma": 105.76}, "sites": [["K", "2i", 0.1455, 0.2719, 0.4658], ["K", "2i", 0.1693, 0.2776, 0.9803], ["K", "2i", 0.3361, 0.7314, 0.8334], ["Bi", "2i", 0.3465, 0.8013, 0.3143], ["O", "2i", 0.0559, 0.5602, 0.2711], ["O", "2i", 0.2643, 0.9769, 0.144], ["O", "2i", 0.3167, 0.9459, 0.5735], ["O", "2i", 0.4798, 0.3969, 0.7713]], "relaxed_in": "r²SCAN", "starting_structure": "a measured one from the Crystallography Open Database"}, "values": {"sites": {"K1": {"Vzz_1e21_V_per_m2": 2.27, "asymmetry": 0.79, "isotope": "39K", "quadrupole_coupling_size_MHz": 3.31, "highest_NQR_line_MHz": 1.82}, "K2": {"Vzz_1e21_V_per_m2": 1.62, "asymmetry": 0.91, "isotope": "39K", "quadrupole_coupling_size_MHz": 2.37, "highest_NQR_line_MHz": 1.34}, "K3": {"Vzz_1e21_V_per_m2": 1.83, "asymmetry": 0.97, "isotope": "39K", "quadrupole_coupling_size_MHz": 2.66, "highest_NQR_line_MHz": 1.53}, "Bi": {"Vzz_1e21_V_per_m2": -18.4, "asymmetry": 0.84, "Vzz_axis": "at 20° to its shortest bond (to O)", "isotope": "209Bi", "quadrupole_coupling_size_MHz": 188, "highest_NQR_line_MHz": 29.4}, "O1": {"Vzz_1e21_V_per_m2": 12.8, "asymmetry": 0.09, "isotope": "17O", "quadrupole_coupling_size_MHz": 7.92, "highest_NQR_line_MHz": 2.37}, "O2": {"Vzz_1e21_V_per_m2": 13.8, "asymmetry": 0.18, "isotope": "17O", "quadrupole_coupling_size_MHz": 8.54, "highest_NQR_line_MHz": 2.54}, "O3": {"Vzz_1e21_V_per_m2": 9.59, "asymmetry": 0.72, "isotope": "17O", "quadrupole_coupling_size_MHz": 5.94, "highest_NQR_line_MHz": 1.65}, "O4": {"Vzz_1e21_V_per_m2": 14.7, "asymmetry": 0.3, "isotope": "17O", "quadrupole_coupling_size_MHz": 9.07, "highest_NQR_line_MHz": 2.68}}}, "ground_state": {"method": "r²SCAN", "program": "dft", "energy_above_hull_meV_per_atom": 0, "magnetic_order": "none"}, "notes_on_the_results": {"notes": ["By Löwdin's projections, Bi's p orbital along the axis of Vzz holds 0.61 electrons, and the two across it 0.61 each on average. These counts move charge from anions to cations, so they compare only between sites with like neighbours, and to about 0.03 electron. In our tests an imbalance of under 0.2 electron followed the gradient poorly.", "Where the asymmetry is near 1, Vzz's sign and axis say little."]}, "run_times": {"this_property": ["r²SCAN single point with electric field gradients (16 atoms, 150 k-points, 800 eV cutoff): 38 s on 16 vCPUs (AMD EPYC).", "r²SCAN single point (16 atoms, 150 k-points): 13 s on 16 vCPUs (AMD EPYC).", "Together these used 14 vCPU-minutes."]}}